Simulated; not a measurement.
{"formula": "BiVSbO6", "space_group": "C2/c", "property": "surface energy and band edges", "of": {"face": "(1 1 0)", "termination": "Sb (out of VSb), with half a plane of O at 0.19 Å, half a plane of O at 1.33 Å, V (out of VSb) at 1.46 Å and Bi2O4 at 2.97 Å beneath it as cut"}, "method": {"name": "r²SCAN+U (U = 1 eV on V) on a slab", "program": "dft"}, "notes": ["The cut isn't flat, but goes round some atoms.", "The cut breaks 7.7 Bi–O (2.39 to 2.41 Å) and 7.7 Sb–O (1.96 to 2.01 Å) bonds per nm², for the two new faces together.", "In the slab, the orbitals that have a U started from the crystal's own filling. The free atoms were slightly shaken. The outer ions' other fillings weren't searched, and one may lie lower.", "The slab is bare and stoichiometric. A learned potential (PET-OMat) chose its cut and starting positions, from which r²SCAN+U relaxed it, with its middle held.", "The values leave out spin–orbit coupling.", "The remaining notes are on the crystal's structure and ground state.", "r²SCAN+U can choose the wrong magnetic order, or give one to a crystal that really has none.", "A U can give moments to a compound with one d electron that really has none, as it does the metal SrVO₃, and VO₂, whose ions really pair.", "With a U, an order of the d orbitals can distort a crystal far more than it really does."], "caution": "Some of these results are doubtful; see the notes after them.", "values": {"surface_energy_J_per_m2": null, "ionisation_energy_eV": null, "electron_affinity_eV": null}, "structure": {"cell": {"a": 5.138, "b": 9.124, "c": 9.908, "beta": 91}, "sites": [["Bi", "4a", 0, 0, 0], ["V", "4e", 0, 0.3384, 0.25], ["Sb", "4e", 0, 0.664, 0.25], ["O", "8f", 0.1268, 0.496, 0.1409], ["O", "8f", 0.1817, 0.1845, 0.1403], ["O", "8f", 0.1931, 0.1852, 0.6437]], "relaxed_in": "r²SCAN+U (U = 1 eV on V)", "starting_structure": "a calculated one from the Alexandria database", "slab": {"atoms": 108, "thickness_A": 13.4, "surface_cell": {"a": 9.91, "b": 10.47, "gamma": 89.5}}}, "ground_state": {"method": "r²SCAN+U", "program": "dft", "energy_above_hull_meV_per_atom": 49, "magnetic_order": "ferromagnetic", "kind_of_order_is_decided_in_this_method": false}, "notes_on_the_results": {"notes": ["The slab, or the cell that it's set against, may not have kept the crystal's state of spins and orbitals. So its figures are unreliable, and none is given as a value.", "The remaining notes are on the crystal's structure and ground state.", "The crystal's relaxation began in space group P-31c with 18 atoms in the primitive cell, and didn't keep that symmetry.", "The magnetic order is undecided, since the lowest states are too close to rank with confidence."], "on_the_method": {"known_error": "None applies, since it gives no value."}}, "run_times": {"this_property": ["The learned potential PET-OMat, first guess at the structure, which DFT may not use (36 atoms): 9 s on 4 vCPUs (AMD EPYC).", "The learned potential PET-OMat, screening and relaxations of candidate slabs, 5 runs: from 10 s (at most 96 atoms) to 12 min (at most 200 atoms, 11 faces) on 16 vCPUs, summing to 20 min.", "r²SCAN+U relaxation in a fixed cell, 7 runs (spin-polarised): from 2.9 min (36 atoms, 72 k-points, 6 steps) to 15 min (108 atoms, 9 k-points, cell with vacuum, 11 steps) on 16 vCPUs (AMD EPYC), summing to 52 min.", "r²SCAN+U relaxation in a fixed cell (180 atoms, 9 k-points, spin-polarised, cell with vacuum, 8 steps): 16 min on 32 vCPUs (AMD EPYC).", "r²SCAN+U single point, 11 runs (spin-polarised): from 33 s (36 atoms, 72 k-points) to 24 min (180 atoms, 9 k-points, cell with vacuum) on 16 vCPUs (AMD EPYC), summing to 51 min.", "r²SCAN+U single point (180 atoms, 36 k-points, spin-polarised, cell with vacuum): 45 min on 32 vCPUs (AMD EPYC).", "r²SCAN+U single point with band energies, 2 runs (spin-polarised): 10 s (18 atoms, 108 k-points, bands at 1 k-point) and 17 min (180 atoms, 9 k-points, bands at 14 k-points, cell with vacuum) on 16 vCPUs (AMD EPYC).", "r²SCAN+U single point with band energies (18 atoms, 32 k-points, bands at 1 k-point, spin-polarised): 13 s on 4 vCPUs (AMD EPYC).", "HSE06 single point with band energies (18 atoms, 32 k-points, bands at 1 k-point, spin-polarised): 67 s on 16 vCPUs (AMD EPYC).", "HSE06 single point (108 atoms, 4 k-points, spin-polarised, cell with vacuum): 4.2 h on 32 vCPUs (Intel Xeon).", "Together these used 204 vCPU-hours.", "These runs were for 4 cuts of its faces together."]}}